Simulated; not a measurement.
{"formula": "KTl2MnCl6", "space_group": "P-1", "property": "orbital make-up of the electronic states", "method": {"name": "r²SCAN+U+rVV10 (U = 1.7 eV on Mn), with Löwdin's projections of the states", "program": "our DFT code", "known_error": "In our tests on eleven compounds of Cr to Ni, VASP's U, which acts on other orbitals than our DFT code's, gave the d states 1 to 9 points more of the valence edge, in one made the lowest empty state another band's, and moved the d states' centre up by up to 0.4 eV and the anion's p down by up to 0.6 in the five where those were compared, while another choice of orbitals often changes a share by 10 to 60% of itself."}, "notes": ["Our DFT code projects the states on free atoms' orbitals, made orthogonal by Löwdin's method, and our own script averages over energy, so counts and shares are approximate.", "A shell's centre is the mean energy of the middle 80% of its filled states, over all its element's atoms, and its marks are the means around their 10% and 90% points. Its count includes its share of the bonds, so a formally empty shell has one too.", "Energies are from the valence-band top, and states are counted down to −12 eV, or −17 for K 3p, Tl 6s, Tl 6p and Cl 3p. A shell may have gaps between its marks, so its centre is a mean and needn't be a level. Weight in a distant band can pull a mark far out, and the centre too.", "The U lowers the filled states of the shell that it acts on and raises the empty ones, so these figures depend on its size.", "The shares of the highest filled and the lowest empty state are means over any states that are degenerate with them. Those within 0.3 eV can differ, since a flatter band nearby can outweigh that state.", "The rest of the states lies in shells that aren't named, such as most elements' outer s, or in no orbital, as between the atoms. Most metals' empty p shells aren't projected on, so their neighbours' counts and shares take in part of that weight.", "These states are calculated without spin–orbit coupling, which would split Tl 6p.", "The remaining notes are on the crystal's structure and ground state.", "In our tests on five chlorides and bromides, the gap in r²SCAN with a U was up to 1.5 eV too narrow.", "r²SCAN+U+rVV10 can choose the wrong magnetic order, or give one to a crystal that really has none."], "caution": "The crystal's structure or ground state is in some doubt; see the notes after the results.", "structure": {"cell": {"a": 7.667, "b": 7.302, "c": 6.728, "alpha": 118.85, "beta": 87.92, "gamma": 118.16}, "sites": [["K", "1a", 0, 0, 0], ["Tl", "2i", 0.284, 0.501, 0.7595], ["Mn", "1f", 0.5, 0, 0.5], ["Cl", "2i", 0.207, 0.9384, 0.3214], ["Cl", "2i", 0.3338, 0.5282, 0.2913], ["Cl", "2i", 0.3592, 0.0028, 0.8069]], "relaxed_in": "r²SCAN+U+rVV10 (U = 1.7 eV on Mn)", "starting_structure": "a calculated one from the Alexandria database"}, "values": {"filled_shells": {"K 3p": {"electrons_per_atom": 6.0, "centre_eV": -11.87, "lower_mark_eV": -11.9, "upper_mark_eV": -11.8}, "Tl 6s": {"electrons_per_atom": 1.9, "centre_eV": -2.96, "lower_mark_eV": -4.4, "upper_mark_eV": -0.4}, "Tl 6p": {"electrons_per_atom": 0.7, "centre_eV": null, "lower_mark_eV": null, "upper_mark_eV": -0.9}, "Mn 3d": {"electrons_per_atom": 5.0, "centre_eV": -3.73, "lower_mark_eV": -4.7, "upper_mark_eV": -1.4}, "Cl 3p": {"electrons_per_atom": 5.5, "centre_eV": -1.88, "lower_mark_eV": -3.8, "upper_mark_eV": -0.6}}, "shares_within_0.3_eV_of_the_valence_band_top_percent": {"Cl 3p": 71, "Mn 3d": 15, "Tl 6s": 11, "Tl 6p": 1, "the rest": 2}, "shares_within_0.3_eV_of_the_conduction_band_bottom_percent": {"Cl 3p": 56, "Mn 3d": 39, "Tl 6p": 1, "Tl 6s": 1, "the rest": 4}, "shares_of_the_highest_filled_state_percent": {"Cl 3p": 75, "Mn 3d": 22, "Tl 6s": 1, "the rest": 2}, "shares_of_the_lowest_empty_state_percent": {"Cl 3p": 54, "Mn 3d": 39, "Tl 6p": 1, "Tl 6s": 1, "the rest": 5}, "other_spins_edge_below_the_valence_band_top_eV": 0.09, "other_spins_edge_above_the_conduction_band_bottom_eV": 2.43, "top_and_bottom_have_opposite_spins": false}, "ground_state": {"method": "r²SCAN+U+rVV10", "program": "our DFT code", "energy_above_hull_meV_per_atom": 80, "magnetic_order": "ferromagnetic", "kind_of_order_is_decided_in_this_method": false}, "notes_on_the_results": {"notes": ["Part of Tl 6p lies far down, among the s bands, which pull its lower mark down to −14.4 eV, and can pull its centre too, which comes out at −4.36 eV, so neither is given as a value.", "The highest energy at which K 3p holds most of the states is −11.75 eV, and the next band begins 2.15 eV above that.", "The remaining notes are on the crystal's structure and ground state.", "The magnetic order is undecided, since the lowest states are too close to rank with confidence.", "The gap depends on the order: in r²SCAN+U+rVV10 and on the same k-points, another state, with opposed spins and no net moment, has a gap that is 0.08 eV wider.", "The electrons with a U may settle in several states, and this is the lowest that a search found in this cell."]}, "run_times": {"this_property": ["Our DFT code, r²SCAN+U+rVV10 single point with density of states (10 atoms, 150 k-points, 900-point k-mesh for the density of states, spin-polarised): 3.4 min on 16 vCPUs (Intel Xeon)."]}}